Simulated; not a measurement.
{"formula": "TiFeIrGa", "space_group": "F-43m", "property": "electronic permittivity and Born charges", "method": {"name": "HSE06 perturbation theory, with the ions held, on the structure from r²SCAN, in its magnetic order and averaged over that order's domains", "program": "dft", "known_error": "In our tests of HSE06 on 15 magnetic insulators, beside four in which it gave no value or didn't finish, the electronic permittivity was typically 6% from the measured one, and no crystal's mean error was much over 10%, except in two compounds of Eu, whose values were 20 and 51% too high."}, "notes": ["The indices and the reflectance, at normal incidence, hold well below the gap and above the vibrations, and the polarisability is by Clausius and Mossotti's relation.", "The structure's stability wasn't tested in HSE06.", "The remaining notes are on the crystal's structure and ground state.", "r²SCAN puts the magnetic metals Cr, Fe and Co too low in energy beside many of their compounds, so one that has been made can seem unstable, most of all where that element is among its competing phases.", "The ground state's two gaps alone don't show whether spin–orbit coupling has inverted the bands.", "r²SCAN can choose the wrong magnetic order, or give one to a crystal that really has none."], "caution": "Some of these results are doubtful; see the notes after them.", "structure": {"cell": {"a": 5.968}, "sites": [["Ti", "4a", 0, 0, 0], ["Fe", "4c", 0.25, 0.25, 0.25], ["Ir", "4d", 0.75, 0.75, 0.75], ["Ga", "4b", 0.5, 0.5, 0.5]], "relaxed_in": "r²SCAN", "starting_structure": "a calculated one from the Alexandria database"}, "values": {"electronic_permittivity": 24.7, "refractive_index": 4.97, "principal_refractive_indices": [4.97, 4.97, 4.97], "birefringence": 0.0, "reflectance_below_the_gap": 0.442, "electronic_polarisability_Å3_per_formula_unit": 11.3, "electronic_permittivity_tensor": [[24.7, 0, 0], [0, 24.7, 0], [0, 0, 24.7]], "born_charges_e": [{"site": "Ti", "mean": 5.29}, {"site": "Fe", "mean": -3.14}, {"site": "Ir", "mean": -5.1}, {"site": "Ga", "mean": 2.95}]}, "ground_state": {"method": "r²SCAN", "program": "dft", "energy_above_hull_meV_per_atom": 46, "magnetic_order": "antiferromagnetic"}, "notes_on_the_results": {"notes": ["Those differ slightly, which adds to the error of any difference between the runs, and can by itself fail a check.", "The field's first k-mesh was too coarse, so HSE06's response is from a finer one.", "Where the gap without exact exchange is narrow or closed, as it is here, HSE06's electronic permittivity can be far off.", "Spin–orbit coupling may invert the bands, and these values, which leave it out, could then be far off.", "The remaining notes are on the crystal's structure and ground state.", "Calculated moments can open a gap as narrow as this crystal's in one that is really a metal, as r²SCAN's do in TaSe₂, though a real gap may also be wider."]}, "run_times": {"this_property": ["HSE06 single point (8 atoms, 108 k-points, spin-polarised): 21 s on 16 vCPUs (AMD EPYC).", "HSE06 DFPT permittivity and Born charges with their ground state (8 atoms, 108 k-points, spin-polarised): 21 min on 32 vCPUs (Intel Xeon).", "PBEsol+U single point, 11 runs (8 atoms, spin-polarised): from 6 s (49 k-points, light settings) to 45 s (108 k-points) on 4 vCPUs (Intel Xeon), summing to 3.5 min.", "PBEsol+U search for the lowest filling of the orbitals, 2 runs (8 atoms, 36 k-points, spin-polarised, light settings): 5 to 15 s each on 4 vCPUs (Intel Xeon).", "PBEsol+U single point, 2 runs (8 atoms, 108 k-points, spin-polarised): 49 to 89 s each on 4 vCPUs (Intel Xeon).", "PBEsol+U single point with band energies (8 atoms, 864 k-points, bands at 213 k-points, spin-polarised): 29 s on 16 vCPUs (AMD EPYC).", "HSE06 DFPT permittivity and Born charges with their ground state (8 atoms, 256 k-points, further k-points of its own for the field's response, spin-polarised): 9.3 min on 32 vCPUs (Intel Xeon).", "Together these used 17 vCPU-hours."]}}